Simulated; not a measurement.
{"formula": "Ba3InGa4", "space_group": "C2/m", "property": "orbital make-up of the electronic states", "method": {"name": "r²SCAN, with Löwdin's projections of the states", "program": "our DFT code", "known_error": "In our tests on 61 crystals, our DFT code and VASP agreed within 0.05 eV on a centre and 1 point on a share nine times in ten, but another choice of orbitals often changes a share by 10 to 60% of itself, and typically moves a centre by 0.1 eV, or by 0.3 for an early metal's d and 0.7 for a metal's p."}, "notes": ["Our DFT code projects the states on free atoms' orbitals, made orthogonal by Löwdin's method, and our own script averages over energy, so counts and shares are approximate.", "A shell's centre is the mean energy of the middle 80% of its filled states, over all its element's atoms, and its marks are the means around their 10% and 90% points. Its count includes its share of the bonds, so a formally empty shell has one too.", "Energies are from the Fermi level, and states are counted down to −17 eV. A shell may have gaps between its marks, so its centre is a mean and needn't be a level. Weight in a distant band can pull a mark far out, and the centre too.", "Densities of states are of both spins, and are converged to about 5%, except beside narrow peaks and in dips. Those at the Fermi level are averaged over about 0.1 eV, so beside a steep edge they take in its tail.", "The rest of the states lies in shells that aren't named, such as most elements' outer s, or in no orbital, as between the atoms. Most metals' empty p shells aren't projected on, so their neighbours' counts and shares take in part of that weight.", "The empty d shell of Ba is projected on for the shares, and not for the counts.", "The d shell of Ba is wide enough to take in part of the neighbours' states, so its weight at the Fermi level can be too high.", "These states are calculated without spin–orbit coupling, which would split Ba 5p and In 5p."], "values": {"filled_shells": {"Ba 5p": {"electrons_per_atom": 5.9, "centre_eV": -13.93, "lower_mark_eV": -14.3, "upper_mark_eV": -13.6}, "In 5s": {"electrons_per_atom": 1.7, "centre_eV": -5.09, "lower_mark_eV": -5.6, "upper_mark_eV": -3.8}, "In 5p": {"electrons_per_atom": 2.5, "centre_eV": -0.96, "lower_mark_eV": -4.8, "upper_mark_eV": -0.3}, "Ga 4s": {"electrons_per_atom": 1.3, "centre_eV": -5.76, "lower_mark_eV": -9.1, "upper_mark_eV": -2.5}, "Ga 4p": {"electrons_per_atom": 2.4, "centre_eV": -2.43, "lower_mark_eV": -8.2, "upper_mark_eV": -0.4}}, "states_at_the_fermi_level_per_eV_per_atom": 0.52, "mean_states_per_eV_per_atom_in_ranges_from_the_fermi_level": {"−1.5 to 0 eV": 0.65, "−0.3 to 0 eV": 0.49, "0 to 0.3 eV": 0.55, "0 to 1.5 eV": 0.53}, "shares_at_the_fermi_level_percent": {"Ga 4p": 38, "Ba 5d": 36, "In 5p": 15, "Ga 4s": 3, "In 5s": 2, "the rest": 6}, "states_at_the_fermi_level_per_eV_per_atom_of_its_element": {"Ba 5d": 0.5, "In 5s": 0.068, "In 5p": 0.62, "Ga 4s": 0.036, "Ga 4p": 0.4}}, "structure": {"cell": {"a": 19.16, "b": 4.201, "c": 6.267, "beta": 97.16}, "sites": [["Ba", "2a", 0, 0, 0], ["Ba", "4i", 0.153, 0, 0.5748], ["In", "2d", 0, 0.5, 0.5], ["Ga", "4i", 0.2325, 0, 0.1301], ["Ga", "4i", 0.3486, 0, 0.9274]], "relaxed_in": "r²SCAN", "starting_structure": "a calculated one from the Alexandria database"}, "ground_state": {"method": "r²SCAN", "program": "our DFT code", "energy_above_hull_meV_per_atom": 103, "magnetic_order": "none"}, "notes_on_the_results": {"notes": ["Within 1.5 eV of the Fermi level the density of states, per eV and atom and averaged over about 0.1 eV, is highest (0.84) at −0.50 eV. It stays above half of that from −2.08 to +1.23 eV, which reaches beyond those 1.5 eV. Within 1.5 eV of the Fermi level it is lowest (0.40) at +1.30 eV."]}, "run_times": {"this_property": ["Our DFT code, r²SCAN single point with density of states, 2 runs (8 atoms, 486 k-points, 2,816-point k-mesh for the density of states): 67 to 83 s each on 16 vCPUs (AMD EPYC).", "Of these, the runs added for the analysis of the shells (methods run: r²SCAN) used 18 vCPU-minutes.", "Of these, the runs added for the analysis of the Fermi level (methods run: r²SCAN) used 22 vCPU-minutes.", "A calculation may also rest on runs that weren't added for it."]}}